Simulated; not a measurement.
{"reaction": "SnCl3(acac) → SnCl2(acac) + Cl", "what": "Loss of Cl from (acetylacetonato)trichlorotin as a radical, in the gas", "ligands": {"acac": "acetylacetonato"}, "about": "Each species is calculated as one uncharged molecule in vacuum, in its lowest form found, whatever its form in a real solid, liquid or vapour. Molecules are chosen to fill series, and some have never been made.", "series": ["Loss of Cl from MCl3(acac) as a radical, in the gas", "Loss of Cl from SnCl3Z as a radical, in the gas"], "method": {"program": "The DFT code, in Gaussian basis sets, with all electrons and scalar relativity (X2C).", "structures": "Shapes, conformers and spins were searched with the learned potential OrbMol-v2. The lowest few of each spin were then relaxed in PBE0-D3(BJ), which also gave the harmonic vibrations. That used x2c-TZVPPall on C and H, and the energies' basis on other atoms.", "energies": "Single points on those structures, each with a search for lower electronic states, in x2c-TZVPPall (quadruple zeta from K on) with added diffuse functions, and with no counterpoise correction. Open shells are unrestricted, and so is a singlet where that lowers it. Each species has the spin that is lowest in ωB97M-V, which is the main method. ωB97M(2) is a double hybrid.", "CCSD(T)": "On restricted Hartree–Fock orbitals, in x2c-TZVPPall, plus MP2's change on going to x2c-QZVPPall with added diffuse functions. Hf to Hg instead have cc-pwCVTZ-PP and cc-pwCVQZ-PP, with core potentials. The valence is correlated, with any shells just under it, and the rest is frozen. It isn't extrapolated to a complete basis.", "thermal_terms": "An ideal gas at 1 bar, of rigid rotors with PBE0-D3(BJ)'s unscaled harmonic vibrations. The entropy of modes under about 100 cm⁻¹ is damped by Grimme's formula. Only one conformer counts, so entropies and free energies of floppy molecules are rough. All the methods share these terms, and the spin–orbit shift.", "charges_and_bond_orders": "Intrinsic charges and spin populations come from the DFT code's own form of intrinsic atomic orbitals, and bond orders are Wiberg–Mayer indices in similar orbitals.", "spin_orbit_coupling": "Its shift is that of self-consistent two-component PBE0, in a triple-zeta basis with spin–orbit core potentials on heavy atoms. A light degenerate radical has its first-order lowering instead, and a free F, Cl or Br atom has its hydride's shift plus that lowering (an atom's from the DFT code's built-in PBE atom)."}, "check_against_measurements": "On 36 measured main-group bond enthalpies (nearly all to H, halogens or alkyls, and none of them to Ga or In), ωB97M-V is off by a mean of 10 kJ/mol (3.1%), and passes the marks that were set beforehand. Its changes between like molecules are 18% off, and 40 of the 40 clear ones have the right sign. The other methods' mean errors are PBE0-D3(BJ) 4.7% on 39, r²SCAN-D4 5.4% on 39, ωB97M(2) 3.3%, CCSD(T) 3.3% on 38. Cases that the two ωB97M functionals were probably fitted to don't count for those.", "check_of_the_search": "Of 139 random reactions that were searched again, with 2.5 times the effort and other random starts, 0 of 263 species and 2 of 32 saddles came out over 4 kJ/mol lower. The largest fall in a barrier was 41 kJ/mol (13%). The reaction enthalpies moved by a mean of 0.1 kJ/mol (0.04%). That leaves out 1 whose repeat hadn't ended.", "products_less_reactants": {"enthalpy_at_298_K_kJ_per_mol": {"ωB97M-V": 345.1, "PBE0-D3(BJ)": 336.5, "r²SCAN-D4": 337.1, "ωB97M(2)": 348.0, "CCSD(T)": 340.4}, "agreement": "The 5 values agree on its sign. They span 12 kJ/mol, or 3% of ωB97M-V's.", "its_parts_kJ_per_mol": {"ωB97M-V electronic energy": 351.9, "spin–orbit shift": -3.7, "PBE0-D3(BJ) zero-point energy": -5.6, "heating to 298 K": 2.6}, "PBE0-D3(BJ)_entropy_at_298_K_J_per_mol_K": 143, "ωB97M-V_Gibbs_energy_at_1_bar_kJ_per_mol": {"298 K": 303, "500 K": 274, "700 K": 245}, "D3(BJ)_dispersion's_part_of_PBE0's_value_kJ_per_mol": 8.9}, "the_broken_bond_in_PBE0-D3(BJ)": {"ligand": "Cl", "distances_Å": {"Sn–Cl": 2.334}, "bond_order": 0.77, "relaxed_force_constant_N_per_m": 208, "ligand's_intrinsic_charge_e": -0.39, "ligand's_Bader_charge_e": -0.57, "electronic_energy_to_part_the_unrelaxed_fragments_kJ_per_mol": 355, "their_relaxation_afterwards_kJ_per_mol": {"the rest": -13, "the ligand": 0}}, "ceilings_on_the_rate": {"method": "A rough ceiling, as no path was searched: the equilibrium constant, times the rate at which the two products would rejoin if every collision of hard spheres 5 Å across did so, and at most kT/h. A barrier to rejoining, a change of spin or the need to line up makes the real rate lower, perhaps by powers of ten. It's the forward rate alone, in the high-pressure limit, so a small molecule at a reactor's pressure can be far slower, and a surface far faster. The rates aren't checked against measurements, and an error of 10 kJ/mol changes one 8-fold at 300 °C. The methods share their entropies, whose error can be tenfold too, and isn't in the spread.", "200 °C": {"log10_of_the_rate_per_s": {"ωB97M-V": -20.8, "PBE0-D3(BJ)": -19.8, "r²SCAN-D4": -19.9, "ωB97M(2)": -21.1, "CCSD(T)": -20.3}, "spread_across_methods_in_powers_of_ten": 1.3, "in_ωB97M-V": {"set_by": "the products' parting", "ΔH_kJ_per_mol": 345, "log10_of_the_prefactor_of_exp(−ΔH/RT)_per_s": 17.3}}, "300 °C": {"log10_of_the_rate_per_s": {"ωB97M-V": -14.2, "PBE0-D3(BJ)": -13.4, "r²SCAN-D4": -13.5, "ωB97M(2)": -14.4, "CCSD(T)": -13.8}, "spread_across_methods_in_powers_of_ten": 1.1, "in_ωB97M-V": {"set_by": "the products' parting", "ΔH_kJ_per_mol": 345, "log10_of_the_prefactor_of_exp(−ΔH/RT)_per_s": 17.3}}, "400 °C": {"log10_of_the_rate_per_s": {"ωB97M-V": -9.5, "PBE0-D3(BJ)": -8.9, "r²SCAN-D4": -8.9, "ωB97M(2)": -9.8, "CCSD(T)": -9.2}, "spread_across_methods_in_powers_of_ten": 0.9, "in_ωB97M-V": {"set_by": "the products' parting", "ΔH_kJ_per_mol": 345, "log10_of_the_prefactor_of_exp(−ΔH/RT)_per_s": 17.2}}}, "species": [{"species": "SnCl3(acac)", "name": "(acetylacetonato)trichlorotin", "formula": "C5H7Cl3O2Sn", "spin": "singlet", "starts_relaxed": {"by the learned potential": 24, "by DFT, until clearly higher": 1}, "in_PBE0-D3(BJ)": {"bonds_to_the_centre": [{"ligand": "Cl", "count": 2, "distances_Å": {"Sn–Cl": 2.311}, "bond_order": 0.81, "relaxed_force_constant_N_per_m": 220, "ligand's_intrinsic_charge_e": -0.36}, {"ligand": "Cl", "count": 1, "distances_Å": {"Sn–Cl": 2.334}, "bond_order": 0.77, "relaxed_force_constant_N_per_m": 208, "ligand's_intrinsic_charge_e": -0.39}, {"ligand": "acac", "count": 1, "binds": "by 2 of its 2 possible donor atoms", "distances_Å": {"Sn–O": [2.052, 2.122]}, "sum_of_those_bonds'_orders": 0.88, "ligand's_intrinsic_charge_e": -0.34}], "angles_degrees": {"Cl–Sn–Cl": [98, 99, 121], "Cl–Sn–O": [85, 87, 115, 122, 170], "O–Sn–O": [83]}, "centre's_charge_e": {"intrinsic": 1.47, "Bader": 2.27}, "dipole_moment_D": 7.21, "highest_filled_level_eV": -7.92, "orbital_gap_eV": 5.49, "zero_point_energy_kJ_per_mol": 306.2, "entropy_at_298_K_J_per_mol_K": 520, "strongest_harmonic_infrared_bands_[cm⁻¹,km/mol]": [[362, 91], [1386, 88], [1422, 198], [1587, 558], [1647, 597]], "atoms_Å": "Sn 0.000 0.000 0.000; Cl -1.650 -1.462 0.693; Cl 0.051 1.353 1.901; Cl 2.219 -0.660 -0.051; C -0.074 -1.388 -4.180; C -0.165 -0.415 -3.053; O -0.207 -0.930 -1.897; C -0.210 0.960 -3.311; C -0.358 1.926 -2.332; C -0.479 3.366 -2.693; O -0.417 1.703 -1.066; H 0.863 -1.941 -4.087; H -0.116 -0.902 -5.152; H -0.884 -2.114 -4.090; H -0.171 1.286 -4.339; H -0.441 3.525 -3.768; H 0.324 3.924 -2.207; H -1.420 3.754 -2.297"}}, {"species": "SnCl2(acac)", "name": "(acetylacetonato)dichlorotin", "formula": "C5H7Cl2O2Sn", "spin": "doublet", "⟨S²⟩_in_ωB97M-V": 0.755, "starts_relaxed": {"by the learned potential": 24, "by DFT, until clearly higher": 2}, "in_PBE0-D3(BJ)": {"bonds_to_the_centre": [{"ligand": "Cl", "count": 1, "distances_Å": {"Sn–Cl": 2.358}, "bond_order": 0.82, "relaxed_force_constant_N_per_m": 175, "ligand's_intrinsic_charge_e": -0.4}, {"ligand": "Cl", "count": 1, "distances_Å": {"Sn–Cl": 2.407}, "bond_order": 0.8, "relaxed_force_constant_N_per_m": 142, "ligand's_intrinsic_charge_e": -0.38}, {"ligand": "acac", "count": 1, "binds": "by 2 of its 2 possible donor atoms", "distances_Å": {"Sn–O": [2.077, 2.183]}, "sum_of_those_bonds'_orders": 0.9, "ligand's_intrinsic_charge_e": -0.37}], "angles_degrees": {"Cl–Sn–Cl": [110], "Cl–Sn–O": [89, 96, 97, 153], "O–Sn–O": [84]}, "centre's_charge_e": {"intrinsic": 1.15, "Bader": 1.76}, "centre's_intrinsic_spin_population": 0.56, "dipole_moment_D": 6.12, "highest_filled_level_eV": -6.39, "orbital_gap_eV": 2.65, "zero_point_energy_kJ_per_mol": 300.6, "entropy_at_298_K_J_per_mol_K": 497, "strongest_harmonic_infrared_bands_[cm⁻¹,km/mol]": [[1386, 83], [1415, 209], [1472, 76], [1584, 465], [1632, 609]], "atoms_Å": "Sn 0.000 0.000 0.000; Cl -0.880 0.019 2.187; Cl 2.392 0.256 0.075; C -3.920 -1.451 -1.480; C -2.501 -1.522 -1.017; O -1.873 -0.416 -1.042; C -1.967 -2.748 -0.612; C -0.651 -2.962 -0.220; C -0.178 -4.342 0.092; O 0.248 -2.060 -0.103; H -3.959 -0.953 -2.449; H -4.482 -0.832 -0.777; H -4.385 -2.432 -1.547; H -2.617 -3.609 -0.652; H 0.694 -4.568 -0.524; H -0.949 -5.091 -0.070; H 0.150 -4.372 1.133"}}, {"species": "Cl", "name": "chlorine atom", "formula": "Cl", "smiles": "[Cl]", "spin": "doublet", "⟨S²⟩_in_ωB97M-V": 0.752}], "run_times": ["search over shapes, conformers and spins, with the learned potential OrbMol-v2, 2 runs (17 to 18 atoms): 95 to 115 s each on 4 vCPUs (AMD EPYC).", "PBE0-D3(BJ) relaxations and vibrations, in the DFT code, 2 runs (17 to 18 atoms): 589 to 736 s each on 8 vCPUs (AMD EPYC).", "single points in four functionals, with PBE0's charges and bond orders, in the DFT code, 2 runs (17 to 18 atoms): 151 to 236 s each on 8 vCPUs (AMD EPYC).", "PBE0-D3(BJ) relaxations and vibrations, in the DFT code (1 atoms): 5 s on 4 vCPUs (Intel Xeon).", "single points in four functionals, with PBE0's charges and bond orders, in the DFT code (1 atoms): 7 s on 4 vCPUs (Intel Xeon).", "PBE0 single points without and with spin–orbit coupling, in the DFT code, 2 runs (17 to 18 atoms): 30 to 117 s each on 8 vCPUs (AMD EPYC).", "CCSD(T) in a triple-zeta basis, and MP2 in a quadruple-zeta one, in the DFT code (18 atoms): 25 s on one H200.", "CCSD(T) in a triple-zeta basis, and MP2 in a quadruple-zeta one, in the DFT code (17 atoms): 70 s on one H100.", "PBE0 single points without and with spin–orbit coupling, in the DFT code (2 atoms): 3 s on 4 vCPUs (AMD EPYC).", "CCSD(T) in a triple-zeta basis, and MP2 in a quadruple-zeta one, in the DFT code (1 atoms): 4 s on 4 vCPUs (AMD EPYC).", "PBE0-D3(BJ) single points of the two unrelaxed fragments, in the DFT code (17 atoms): 18 s on 8 vCPUs (AMD EPYC)."]}